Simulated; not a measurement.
{"formula": "Ti7VN8", "space_group": "Fm-3m", "property": "band gap", "method": {"name": "HSE06, without phonons or spin–orbit coupling", "program": "dft", "known_error": "In our tests HSE06 left no gap in two magnets that are measured to have one of about 1 eV or more."}, "notes": ["The calculation keeps the crystal's symmetry, so it could miss a gap that needs orbitals or charges to order, or atoms to pair.", "The remaining notes are on the crystal's structure and ground state.", "r²SCAN can give a metal moments that are too large, or that the real one lacks, and can choose the wrong order."], "structure": {"cell": {"a": 8.452}, "sites": [["Ti", "4a", 0, 0, 0], ["Ti", "24d", 0, 0.25, 0.25], ["V", "4b", 0.5, 0.5, 0.5], ["N", "8c", 0.25, 0.25, 0.25], ["N", "24e", 0.249, 0, 0]], "relaxed_in": "r²SCAN", "starting_structure": "an ordered model of a disordered alloy, made by putting other elements into a structure from the Materials Project or the Crystallography Open Database and relaxing it with the learned potential PET-OMat"}, "values": {"band_gap_eV": 0.0}, "ground_state": {"method": "r²SCAN", "program": "dft", "energy_above_hull_meV_per_atom": 5, "band_gap_eV": 0.0, "magnetic_order": "ferrimagnetic"}, "notes_on_the_results": {"notes": ["Neither spin has a gap at the Fermi level in HSE06."]}, "run_times": {"this_property": ["HSE06 single point with band energies, 2 runs (16 atoms, 5×5×5 k-mesh, bands at 3 k-points, spin-polarised): 2.3 to 5.3 min each on 16 vCPUs (AMD EPYC).", "PBEsol+U single point, 4 runs (16 atoms, 16 k-points, spin-polarised): 6 to 7 s each on 4 vCPUs (AMD EPYC), summing to 27 s.", "PBEsol+U search for the lowest filling of the orbitals (16 atoms, 16 k-points, spin-polarised, light settings): 45 s on 4 vCPUs (AMD EPYC).", "PBEsol+U single point, 2 runs (16 atoms, 16 k-points, spin-polarised): 38 to 46 s each on 4 vCPUs (AMD EPYC).", "Together these used 2.2 vCPU-hours."]}}